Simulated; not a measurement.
{"formula": "K4CaF6", "space_group": "R-3c", "property": "spin–orbit splittings at the band edges", "method": {"name": "r²SCAN with spin–orbit coupling", "program": "dft", "known_error": "In our tests on 11 semiconductors with no atom heavier than tellurium, r²SCAN's split-off energies were typically 5% under the measured ones (in Carrier and Wei, arXiv:cond-mat/0403409), while its gaps are usually too narrow, and its spin splittings have had only one test against measurement (Sakano et al., arXiv:1205.3005)."}, "notes": ["The bands, and so the gap, were made self-consistent with spin–orbit coupling, with no atom moved.", "The crystal has an inversion, which with time reversal keeps every level twofold, so no band's spins are split.", "The remaining notes are on the crystal's structure and ground state.", "The gap of a halide in r²SCAN is typically 25 to 35% too narrow, by our tests."], "values": {"r²SCAN_gap_without_the_coupling_eV": 7.08, "r²SCAN_gap_with_the_coupling_eV": 7.07, "valence_top_at": "Γ", "conduction_bottom_at": "Γ", "valence_spin_splitting_meV": 0, "valence_spin_splitting_coefficient_α_eV_Å": 0, "conduction_spin_splitting_meV": 0, "conduction_spin_splitting_coefficient_α_eV_Å": 0}, "structure": {"cell": {"a": 10.321, "c": 12.776}, "sites": [["K", "6a", 0, 0, 0.25], ["K", "18e", 0.3593, 0, 0.25], ["Ca", "6b", 0, 0, 0], ["F", "36f", 0.0271, 0.1871, 0.3974]], "relaxed_in": "r²SCAN", "starting_structure": "a calculated one from the Alexandria database"}, "ground_state": {"method": "r²SCAN", "program": "dft", "energy_above_hull_meV_per_atom": 29, "magnetic_order": "none"}, "notes_on_the_results": {"notes": ["Without the coupling, neither edge is a threefold level that lies clear of the other bands, so no split-off energy is given."]}, "run_times": {"this_property": ["r²SCAN+SOC single point with band energies (22 atoms, 32 k-points, with a search for the band edges over many further k-points): 24 s on 16 vCPUs (Intel Xeon)."]}}